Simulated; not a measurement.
{"formula": "PtP2", "space_group": "Pa-3", "property": "point defect", "of": {"defect": "O on P's site"}, "method": {"name": "DD-RSH-CAM supercell at one k-point, with the atoms held where r²SCAN left them after a search in PBEsol, and corrected for its size", "program": "VASP 6.6.1, with our DFT code for the band gap and the permittivities, our DFT code for the step to the valence-band top, our DFT code for the search for higher spins, and pydefect 0.10.1 for the correction", "known_error": "Seventeen donors' levels were 0.19 eV from measured ones on average, but the six deeper than 0.1 eV were 0.4 off and the worst 1.7. Any check of this hybrid's levels against measurement, here or in the notes, used r²SCAN's step from the supercell's highest filled level to the valence-band top. None was repeated with the hybrid's own step, which is used here. That step is calculated in our DFT code, and is taken to be the same in VASP."}, "notes": ["Only the nearest neighbours are listed, so longer bonds may be left out.", "The remaining notes are on the crystal's structure and ground state.", "The gap in r²SCAN is typically 20 to 30% too narrow, by our tests."], "caution": "Some of these results are doubtful; see the notes after them.", "structure": {"cell": {"a": 5.725}, "sites": [["Pt", "4a", 0, 0, 0], ["P", "8c", 0.39, 0.39, 0.39]], "relaxed_in": "r²SCAN", "starting_structure": "a measured one from the Crystallography Open Database"}, "values": {"host_band_gap_eV": 1.39, "stable_charges": null, "transition_levels": [{"charges": "+1/0", "above_valence_band_eV": 0.57, "below_conduction_band_eV": 0.82}, {"charges": "0/-1", "above_valence_band_eV": 0.81, "below_conduction_band_eV": 0.57}, {"charges": "-1/-2", "above_valence_band_eV": null, "below_conduction_band_eV": null}]}, "ground_state": {"method": "r²SCAN", "program": "our DFT code", "energy_above_hull_meV_per_atom": 0, "magnetic_order": "none"}, "notes_on_the_results": {"notes": ["Charges from +1 to −3 were calculated, in a supercell of 48 atoms whose images lie 9.9 Å apart. There, at one mean-value k-point, away from Γ, VASP relaxed 19 defect structures with PBEsol, and then, with r²SCAN, the best at each charge that the defect held. A relaxation stops, often at its first step in the second functional, once it is predicted to gain under 4 meV more in the first or 8 meV in the second, and that gain is counted. One that runs out of steps may have up to 50 meV left. The size correction (after Kumagai and Oba) uses a static permittivity of 19.9.", "VASP then ran DD-RSH-CAM on five of the defect's structures and on the perfect cell, with the atoms held. Those are the states that were stable in r²SCAN or might become so, and the hybrid hasn't tested any other charge. The valence-band top is the perfect cell's highest level, moved by DD-RSH-CAM's own step from its k-point to the true top, and the gap of 1.4 eV is DD-RSH-CAM's by our DFT code. These values leave out spin–orbit coupling, which hardly changes the ground state's gap. The step from the perfect cell's highest filled level to the valence-band top is 0.64 eV, by two DD-RSH-CAM runs in our DFT code on r²SCAN's structures: the perfect supercell at its one k-point, and the crystal's own cell on a k-mesh. Having only one k-point shifts that level, usually downwards through the exact exchange, and counting the step from it cancels that error. DD-RSH-CAM's share of exact exchange falls from 100% at short range to 6% at long range, which is the inverse of the crystal's electronic permittivity, and is half way between at 0.3 Å. Where a band edge is made of d levels whose shell isn't full, DD-RSH-CAM's gap can be far too wide: by 1 to 3 eV in the monoxides from MnO to NiO (Liu et al., 2020, J. Phys.: Condens. Matter 32, 015502). In our tests it is 0.7 eV too wide in TiO₂, whose shell is empty, and in LiCoO₂, whose cobalt has no moment, it is 6.5 eV where HSE06 gives 4.2.", "A carrier is widely spread in the hybrid. In so small a cell its exchange with itself and the size correction then make its level too deep, so that isn't settled.", "A charge of −3 isn't counted, since its last carriers are probably the band's own, which only so small a cell holds near the defect.", "As the Fermi level rises through the gap, the defect's charge seems to go from +1 to 0, then −1, then −2, then −3. (+1/0) lies 0.57 eV above the valence-band top and 0.82 eV below the conduction-band bottom. (0/−1) lies 0.81 eV above the valence-band top and 0.57 eV below the conduction-band bottom. (−1/−2) isn't settled, and came out 1.06 eV above the valence-band top and 0.33 eV below the conduction-band bottom. (−2/−3) isn't settled, and came out 1.38 eV above the valence-band top and 0.00 eV below the conduction-band bottom.", "Counting from the valence-band top, the study from r²SCAN's energies, in HSE06's gap of 1.7 eV, has (+1/0) at 0.86 eV; (0/−1) at 1.14 eV. That puts (+1/0) 0.82 eV and (0/−1) 0.54 eV below HSE06's conduction-band bottom.", "At a charge of +1, it has 1 P at 1.68 Å and 3 Pt at 2.52 Å, where P had 1 P at 2.18 Å and 3 Pt at 2.40 Å, and lies 0.3 Å off the site. At a charge of 0, with one unpaired electron and 40% of the atoms' spin on two Pt, it has 1 P at 1.66 Å and 2 Pt at 2.45 to 2.56 Å, where P had 1 P at 2.18 Å and 3 Pt at 2.40 Å (of which 1 Pt is now 2.60 Å away), and lies 0.3 Å off the site. At a charge of −1, it has 1 P at 1.64 Å and 1 Pt at 2.36 Å, where P had 1 P at 2.18 Å and 3 Pt at 2.40 Å (of which 2 Pt are now 2.61 to 2.70 Å away), and lies 0.4 Å off the site. At a charge of −2, with one unpaired electron and 34% of the atoms' spin on one Pt, it has 1 P at 1.60 Å and 1 Pt at 2.29 Å, where P had 1 P at 2.18 Å and 3 Pt at 2.40 Å (of which 2 Pt are now 2.75 to 2.80 Å away), and lies 0.5 Å off the site. At a charge of −3, it has 1 P at 1.58 Å and 1 Pt at 2.28 Å, where P had 1 P at 2.18 Å and 3 Pt at 2.40 Å (of which 2 Pt are now 2.83 Å away), and lies 0.5 Å off the site.", "Where a closed shell's last filled and first empty orbitals lay close in energy and were at least partly localised, our DFT code relaxed it in r²SCAN both without spin and as a triplet. For the charge of −1, where they lay 0.33 eV apart, the triplet lies 0.06 eV higher than the closed shell. So the spin at −1 is unsure in r²SCAN. For the charge of −3, where they lay 0.34 eV apart, the triplet was then relaxed in VASP too, and there it lies 0.20 eV higher than the closed shell once the spread carriers have moved with the band edges (0.09 eV higher before). So the spin at −3 is unsure in r²SCAN. Our DFT code then ran DD-RSH-CAM on both spins, each held at its own structure in r²SCAN. In DD-RSH-CAM the triplet at −1 is 0.02 eV higher than the closed shell. That is too near for DD-RSH-CAM to settle the spin. At the closed shell's structure instead, the triplet lies 0.10 eV higher than the closed shell. In DD-RSH-CAM the triplet at −3 is 0.09 eV higher than the closed shell. That is too near for DD-RSH-CAM to settle the spin. At the closed shell's structure instead, the triplet puts a carrier into a band. No state with opposed spins and no net moment was sought.", "At a charge of 0, DD-RSH-CAM leaves a force of 1.2 eV/Å, net of any in the perfect cell, on an atom, so that state might gain up to some tenths of an eV by relaxing. At a charge of −2 and −3 a carrier has a wide orbital, which in so small a cell gains up to 0.13 eV too much by exchange with itself, so it may be bound that much less.", "That near the conduction-band bottom, and at so high a charge, (−2/−3) may not lie in the gap at all, given the error of the correction for the cell's size.", "The remaining notes are on the crystal's structure and ground state.", "Learned potentials relaxed some other structures of this formula and put them higher, and DFT didn't calculate them, so one may still be lower."]}, "run_times": {"this_property": ["Our DFT code, r²SCAN DFPT permittivity and Born charges with their ground state (12 atoms, 5×5×5 k-mesh, 8×8×8 k-mesh for the density and further k-points of its own for the field's response): 30 s on 16 vCPUs (AMD EPYC).", "Our DFT code, RPA@r²SCAN dielectric matrix at one q-point with its ground state (12 atoms, 4 k-points, 783 empty bands, 150 eV screening cutoff): 12 s on 16 vCPUs (AMD EPYC).", "Our DFT code, DD-RSH-CAM single point (12 atoms, 5×5×5 k-mesh): 31 s on 16 vCPUs (AMD EPYC).", "Our DFT code, DD-RSH-CAM's screened stand-in single point with band energies (12 atoms, 5×5×5 k-mesh, bands at 4 k-points): 1.7 min on 16 vCPUs (AMD EPYC).", "Our DFT code, r²SCAN single point (12 atoms, 54 k-points): 6 s on 4 vCPUs (AMD EPYC).", "Our DFT code, HSE06 single point with band energies (12 atoms, 5×5×5 k-mesh, bands at 4 k-points): 63 s on 16 vCPUs (AMD EPYC).", "Our DFT code, r²SCAN single point with band energies (12 atoms, 5×5×5 k-mesh, bands at 4 k-points): 5 s on 4 vCPUs (AMD EPYC).", "Our DFT code, r²SCAN DFPT Γ-point phonons, permittivity and Born charges with their ground state (12 atoms, 5×5×5 k-mesh, 8×8×8 k-mesh for the density and further k-points of its own for the field's response): 48 s on 16 vCPUs (AMD EPYC).", "pydefect, finite-size charge corrections, 33 runs: 2 to 4 s each on 4 vCPUs, summing to 83 s.", "Our DFT code, r²SCAN relaxation of a supercell's atoms, to compare its spins, 4 runs (48 atoms, 1 k-point): from 2.0 min (4 steps) to 10 min (spin-polarised, 6 steps) on 4 vCPUs (Intel Xeon), summing to 22 min.", "Our DFT code, DD-RSH-CAM single point of a supercell, to compare its spins, 6 runs (48 atoms, 1 k-point): from 2.3 min to 7.8 min (spin-polarised) on 4 vCPUs (Intel Xeon), summing to 32 min.", "Our DFT code, DD-RSH-CAM single point of the perfect supercell for the step to the valence-band top (48 atoms, 1 k-point): 30 s on 16 vCPUs (Intel Xeon).", "Our DFT code, DD-RSH-CAM single point with band edges for the step to the valence-band top (12 atoms, 125 k-points): 17 s on 16 vCPUs (Intel Xeon).", "Its runs, timed or not, include those on the perfect crystal, and the semilocal search for the defect's structures."]}}